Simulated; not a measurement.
{"formula": "Mg(OH)2", "space_group": "P-3m1", "property": "Seebeck coefficient against doping and temperature", "of": {"carriers": "holes"}, "method": {"name": "Boltzmann equation at a constant relaxation time, on HSE06's bands with spin–orbit coupling, as our own script fitted them to its levels and r²SCAN's", "program": "The DFT code and BoltzTraP2 26.3.1", "known_error": "In our only tests with gaps over 1 eV in r²SCAN, on three oxides and TiCoSb, whose gaps reach 2.2 eV, it fell short of all 14 measured coefficients, typically by a third."}, "notes": ["BoltzTraP2 interpolated the bands from 165 k-points that symmetry leaves distinct, and misses further points near the edges by about 1 meV.", "Each mass is that of one parabolic band with as many holes and the same conductivity or Seebeck coefficient.", "The values without an axis are for grains of all orientations side by side.", "While one sign of carrier conducts, the coefficient depends on how the relaxation time changes with energy, and not on its length. The second set of values has scattering in proportion to the density of states, which in doped crystals missed measurements by more, nearly always falling short, and sometimes had the wrong sign.", "Doping only moves the Fermi level in the static crystal's bands, which is crude at 10²¹ per cm³. Phonon drag and polarons are left out, and whether the crystal can be so doped or so heated isn't calculated.", "The remaining notes are on the crystal's structure and ground state.", "The gap in r²SCAN+rVV10 is typically 20 to 30% too narrow, by our tests."], "caution": "Some of these results are doubtful; see the notes after them.", "structure": {"cell": {"a": 3.134, "c": 4.612}, "sites": [["Mg", "1a", 0, 0, 0], ["O", "2d", "1/3", "2/3", 0.2249], ["H", "2d", "1/3", "2/3", 0.4333]], "relaxed_in": "r²SCAN+rVV10", "starting_structure": "a measured one from the Crystallography Open Database"}, "values": {"net_doping_per_cm3": [1e+18, 1e+19, 1e+20, 1e+21], "seebeck_coefficient_microvolt_per_K": {"300 K": [746, 548, 352, 165], "600 K": [834, 636, 438, 244], "900 K": [882, 684, 486, 289]}, "seebeck_coefficient_with_scattering_by_density_of_states_microvolt_per_K": {"300 K": [667, 470, 283, 128], "600 K": [780, 582, 385, 198], "900 K": [836, 638, 440, 247]}, "seebeck_coefficient_by_axis_microvolt_per_K": {"a": {"300 K": [751, 553, 357, 170], "600 K": [841, 642, 445, 250], "900 K": [888, 690, 492, 295]}, "c": {"300 K": [734, 535, 339, 153], "600 K": [816, 618, 420, 226], "900 K": [862, 664, 465, 270]}}, "conductivity_over_relaxation_time_1e18_per_ohm_m_s": {"300 K": [0.0067, 0.067, 0.68, 7.2], "600 K": [0.0073, 0.073, 0.74, 7.5], "900 K": [0.0075, 0.075, 0.75, 7.6]}, "conductivity_over_relaxation_time_by_axis_1e18_per_ohm_m_s": {"a": {"300 K": [0.0071, 0.071, 0.72, 7.8], "600 K": [0.0081, 0.081, 0.81, 8.4], "900 K": [0.0086, 0.086, 0.86, 8.7]}, "c": {"300 K": [0.006, 0.06, 0.6, 6.1], "600 K": [0.0058, 0.058, 0.58, 5.7], "900 K": [0.0054, 0.054, 0.54, 5.3]}}, "fermi_level_below_the_valence_band_top_eV": {"300 K": [-0.15, -0.09, -0.03, 0.05], "600 K": [-0.36, -0.24, -0.12, 0.02], "900 K": [-0.59, -0.41, -0.23, -0.04]}, "conductivity_mass_in_electron_masses": {"300 K": [4.2, 4.2, 4.2, 3.9], "600 K": [3.8, 3.8, 3.8, 3.8], "900 K": [3.7, 3.7, 3.7, 3.7]}, "seebeck_mass_in_electron_masses": {"300 K": [7.1, 7.1, 7.1, 7.0], "600 K": [7.0, 7.0, 7.0, 7.0], "900 K": [6.8, 6.8, 6.8, 6.7]}, "highest_power_factor_over_relaxation_time_1e10_W_per_m_K2_s": {"300 K": 20, "600 K": 45, "900 K": 64}, "doping_at_that_power_factor_per_cm3": {"300 K": 1e+21, "600 K": 1e+21, "900 K": 1e+21}, "seebeck_coefficient_at_that_power_factor_microvolt_per_K": {"300 K": 165, "600 K": 244, "900 K": 289}, "gap_of_these_bands_eV": 6.44}, "ground_state": {"method": "r²SCAN+rVV10", "program": "dft", "energy_above_hull_meV_per_atom": 0, "magnetic_order": "none"}, "notes_on_the_results": {"notes": ["The bands are r²SCAN's, corrected by a fit to HSE06's own levels at 72 k-points. Near the edges the fit misses a point that is left out of it by about 1 meV, on average.", "The bands have a gap of 6.44 eV, against a gap of 5.31 eV in r²SCAN with spin–orbit coupling.", "Within 0.3 eV of their top, the valence bands have maxima at Γ (one valley) and at Γ (one valley, 0.03 eV lower).", "The highest power factor is sought among the dopings of 10¹⁷ to 10²¹ per cm³ that give the coefficient the carriers' own sign, and leave the Fermi level within 0.5 eV of the gap. At 300, 600 and 900 K it is still rising at one of those limits.", "The remaining notes are on the crystal's structure and ground state.", "Learned potentials relaxed some other structures of this formula and put them higher, and DFT didn't calculate them, so one may still be lower."]}, "run_times": {"this_property": ["r²SCAN single point, 2 runs (5 atoms): 4 s (288 k-points) and 5 s (1,176 k-points) on 4 vCPUs (AMD EPYC).", "r²SCAN single point with band energies, 2 runs (5 atoms, 288 k-points): 3 s (bands at 4 k-points) and 5 s (bands at 192 k-points) on 4 vCPUs (AMD EPYC).", "r²SCAN+SOC single point with band energies, 4 runs (5 atoms, 288 k-points): from 4 s (bands at 6 k-points) to 14 s (bands at 127 k-points) on 4 vCPUs, summing to 36 s.", "Gaussian-process model of a hybrid's correction to the bands, 3 runs: 1 s each on 4 vCPUs (AMD EPYC), summing to 3 s.", "HSE06+SOC single point with band energies, 2 runs (5 atoms, 144 k-points, light settings): 13 s (bands at 20 k-points) and 15 s (bands at 28 k-points) on 16 vCPUs (AMD EPYC).", "BoltzTraP2, band interpolation and Boltzmann transport (5 atoms, 5 bands, 165 irreducible k-points): 10 s on 4 vCPUs (AMD EPYC).", "BoltzTraP2, band interpolation and search for valleys (5 atoms, 5 bands, 165 irreducible k-points): 5 s on 4 vCPUs (AMD EPYC).", "Together these used 12 vCPU-minutes."]}}